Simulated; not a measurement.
{"formula": "Sr3Ga3SbSi2O14", "space_group": "P321", "property": "point defect", "of": {"defect": "La on Sr's site"}, "method": {"name": "r²SCAN supercell at one k-point, searched from several starting structures in PBEsol, corrected for its size, and set against HSE06's band edges", "program": "VASP 6.6.1, with our DFT code for the band edges and the permittivity, and pydefect 0.10.1 for the correction"}, "notes": ["Charges from +1 to −1 were calculated, in a supercell of 69 atoms whose images lie 9.7 Å apart. There, at one mean-value k-point, away from Γ, VASP relaxed eleven defect structures with PBEsol, and then, with r²SCAN, the best at each charge that the defect held. A relaxation stops, often at its first step in the second functional, once it is predicted to gain under 4 meV more in the first or 8 meV in the second, and that gain is counted. One that runs out of steps may have up to 50 meV left. The size correction (after Kumagai and Oba) uses a static permittivity of 10.7 to 16.2 by axis.", "Where La has a partly filled d or f shell, its levels are less sure, since r²SCAN misplaces such a shell.", "Only the nearest neighbours are listed, so longer bonds may be left out.", "The remaining notes are on the crystal's structure and ground state.", "The gap in r²SCAN is typically 20 to 30% too narrow, by our tests."], "caution": "Some of these results are doubtful; see the notes after them.", "values": {"stable_charges": null, "transition_levels": null, "formation_energy_with_fermi_level_at_valence_band_top_eV": null, "formation_energy_with_fermi_level_in_mid_gap_eV": null}, "structure": {"cell": {"a": 8.286, "c": 5.091}, "sites": [["Sr", "3e", 0.4324, 0, 0], ["Ga", "3f", 0.7493, 0, 0.5], ["Sb", "1a", 0, 0, 0], ["Si", "2d", "1/3", "2/3", 0.4674], ["O", "2d", "1/3", "2/3", 0.7812], ["O", "6g", 0.094, 0.2223, 0.7711], ["O", "6g", 0.1681, 0.6952, 0.3348]], "relaxed_in": "r²SCAN", "starting_structure": "a calculated one from the Materials Cloud three-dimensional crystals database, as copied in the data set Massive Atomic Diversity"}, "ground_state": {"method": "r²SCAN", "program": "our DFT code", "energy_above_hull_meV_per_atom": 0, "magnetic_order": "none"}, "notes_on_the_results": {"notes": ["The band edges are HSE06's, by our DFT code, 5.5 eV apart. Aligned by the mean electrostatic potential, HSE06's valence-band top lies 0.83 eV below r²SCAN's, and its conduction-band bottom 0.33 eV above r²SCAN's, whose gap is 4.35 eV with the supercell's settings. These values leave out spin–orbit coupling, which hardly changes the ground state's gap. Unless it is said below, a deep level stays put while those edges move, so its depth changes by that edge's shift.", "The defect's levels aren't settled, since at a charge of −1 the whole cell rearranged. Started from the same rearrangement, the perfect supercell gains nothing that matters in PBEsol, so the rearrangement is the defect's own, and reaches too far for this cell.", "The study goes on without counting those runs of the defect, so none of the numbers below is settled. That leaves no calculated state at a charge of −1, though one there may be stable. It may lie far lower, so any formation energy below may be far too high, and any charge beyond those that were calculated is a guess. As the Fermi level rises through the gap, the defect's charge goes from +1 to 0. (+1/0) lies 4.70 eV above the valence-band top and 0.82 eV below the conduction-band bottom: its electron traps itself on a single Sb (one with 6 O neighbours). That comes from the closed shell's own orbital, counted from the band edge, which avoids the self-interaction that spreads such a carrier. This level moves with that edge, so HSE06's shift is no part of its depth. In our tests an electron that spreads this far over its neighbours came out up to 1 eV deeper than in HSE06, where that charge often wasn't stable.", "At a charge of +1, it has 8 O at 2.46 to 2.86 Å, where Sr had 8 O at 2.52 to 2.92 Å. At a charge of 0 the defect has the trapped electron. 32% of its orbital is on one Sb, with 56% in all on six O nearby. The Sb's 6 bonds to O, of 1.97 to 2.00 Å, lengthen by between 0.12 and 0.14 Å.", "Formation energy, not settled: −0.81 eV with the Fermi level in mid-gap (−3.57 eV at the valence-band top and 1.13 eV at the conduction-band bottom), under the conditions of growth that favour the defect most, with chemical potentials, counted from the elements at 0 K, of −6.35 eV for La and −5.02 eV for Sr, in equilibrium with elemental Sb, solid Ga₂O₃ from the Materials Project, solid La₃Sb₅O₁₂ from the Materials Project, solid La₂Si₂O₇ from the Materials Project and solid SrLa₄Si₃O₁₃ from the Materials Project. Where the energy is below zero, the defect would form until it had moved the Fermi level.", "At a charge of 0 the defect can capture a hole from the valence-band top, which frees 4.70 eV. Its luminescence isn't settled, since its levels aren't, so these numbers are only for information. The atoms then move, by 2.2 amu^½ Å in mass-weighted distance, and give 1.55 eV to phonons, so the emission peaks at 3.15 eV. Of that relaxation, 0.41 eV is the correction for the cell's size, mostly for the ions' polarisation beyond it. The motion and its forces are only those within the cell. By the forces that set off that motion, the phonons' mean energy is 66 meV, and so the Huang–Rhys factor is 23. That makes the band 0.75 eV wide at half its height in the cold, and 0.81 eV at 300 K. The two states' parabolas cross 1.6 eV up, which is the classical barrier to capture without light. Any error in HSE06's gap passes into these energies.", "These further numbers aren't settled. A state at a charge of −1 isn't counted, since the whole cell rearranged. If it is counted, then by r²SCAN's own states, at +1, 0 and −1, without the trapped one, (+1/−1) lies 0.72 eV below the conduction-band bottom."], "on_the_method": {"known_error": "Twenty donors' levels were 0.15 eV from measured ones on average, but the seven deeper than 0.1 eV were 0.4 off and the worst 1.4; formation energies were 0.5 eV off for Schottky and Frenkel pairs, nearly all in halides, and a like calculation of neutral oxygen vacancies was 0.8 eV off."}}, "run_times": {"this_property": ["Our DFT code, r²SCAN single point (23 atoms, 36 k-points): 17 s on 4 vCPUs (AMD EPYC).", "Our DFT code, HSE06 single point with band energies (23 atoms, 36 k-points, bands at 2 k-points): 90 s on 16 vCPUs (AMD EPYC).", "Our DFT code, r²SCAN single point with band energies (23 atoms, 72 k-points, bands at 4 k-points): 17 s on 4 vCPUs (AMD EPYC).", "Our DFT code, r²SCAN DFPT Γ-point phonons, permittivity and Born charges with their ground state (23 atoms, 36 k-points, further k-points of its own for the field's response): 61 s on 16 vCPUs (AMD EPYC).", "pydefect, finite-size charge corrections, 14 runs: 2 s each on 4 vCPUs (Intel Xeon), summing to 28 s.", "Its runs, timed or not, include those on the perfect crystal, and any on an element, but not those behind its hull of competing phases."]}}